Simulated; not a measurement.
{"formula": "EuPb3", "space_group": "Pm-3m", "property": "phonon-limited electrical resistivity", "method": {"name": "Harmonic phonons and their coupling to each spin's electrons by linear response in PBEsol, without spin–orbit coupling, and then the Boltzmann equation with the spins held in the ground state's order, whose result our own script scales to the converged plasma energies", "program": "dft", "known_error": "It leaves out magnons and disorder of the spins, and in our tests it gave 0.24 to 0.79 times the measured resistivities of seven magnets that are ordered at 300 K, and Fe's current a polarisation of 21%, against 77% measured in a film (arXiv:2412.20531), but no crystal in those tests has f electrons among its bands."}, "notes": ["The mesh of phonons stands for a supercell 14 Å wide.", "The resistivity that is given without an axis is the inverse of the conductivity's mean over directions, any mean free path is a mean too, and each plasma energy a root mean square.", "Magnons and disorder of the spins are left out. They add to the resistivity and mix the two spins' currents, the more so the nearer the ordering temperature is, which isn't calculated here. PBEsol treats the f electrons of Eu as ordinary band electrons, which is wrong where they are nearly localised. Spin–orbit coupling, which mixes the spins, is left out too, and may matter with Pb.", "A magnet's phonons are interpolated plainly, with no correction from the mesh for the Fermi surface, which can put λ a fifth or more off.", "These numbers are for spins that are held in order, which can itself make directions differ. If the real crystal orders only below 300 K, or not at all, then at 300 K its current isn't polarised, and any disordered moments may scatter more than the phonons do.", "It's in PBEsol since we don't run r²SCAN's linear response on magnets.", "The remaining notes are on the crystal's structure and ground state.", "r²SCAN puts Eu's filled 4f levels too high, which narrows the gap of a compound of divalent Eu or closes it, and its volume can be 5% too small.", "r²SCAN can choose the wrong magnetic order in a metal."], "caution": "Some of these results are doubtful; see the notes after them.", "values": {"resistivity_300K_microohm_cm": 20, "resistivity_by_axis_300K_microohm_cm": {"a": 19, "c": 21}, "current_weighted_mean_free_path_300K_nm": 15, "size_of_the_currents_spin_polarisation_percent": 0, "carriers_by_spin": {"each": {"plasma_energy_eV": 2.6, "states_at_fermi_level_per_eV_per_atom": 0.18, "electron_phonon_coupling_lambda": 0.22, "transport_electron_phonon_coupling": 0.23}}}, "structure": {"cell": {"a": 4.932}, "sites": [["Eu", "1a", 0, 0, 0], ["Pb", "3c", 0, 0.5, 0.5]], "relaxed_in": "r²SCAN", "starting_structure": "a measured one from the Crystallography Open Database"}, "ground_state": {"method": "r²SCAN", "program": "dft", "energy_above_hull_meV_per_atom": 0, "magnetic_order": "antiferromagnetic"}, "notes_on_the_results": {"notes": ["The values aren't for the structure given, but for the one to which it relaxes again in PBEsol, where its volume is 4.8% smaller. The moments within its atoms' spheres are 1% below the ground state's.", "The two spins conduct alike along every direction, so the current isn't polarised.", "Any mean free path isn't scaled to the converged plasma energies, and its convergence wasn't checked. With an eighth of the points on the mesh for the Fermi surface, the resistivity differs by up to 24%. For a spin that carries much of the current, the density of states on the mesh for the Fermi surface is 8% below the converged one, so λ is probably about as much too low. The phonons' own mesh wasn't refined. At q = (0, 0, 0.25), q = (0.5, 0, 0.25) and q = (0.5, 0.5, 0.25) in the reciprocal axes of the cell that is given, where a distortion would double the magnetic cell, the phonons are merely interpolated, so an instability there could be missed.", "The remaining notes are on the crystal's structure and ground state.", "Learned potentials relaxed some other structures of this formula and put them higher, and DFT didn't calculate them, so one may still be lower.", "Spin–orbit coupling takes the ground state's density of states at the Fermi level from 0.27 to 0.40 per eV per atom."]}, "run_times": {"this_property": ["PBEsol single point, 2 runs (8 atoms, spin-polarised): 10 s (75 k-points) and 24 s (384 k-points) on 4 vCPUs (Intel Xeon).", "PBEsol relaxation (8 atoms, 192 k-points, spin-polarised, 5 steps): 11 s on 16 vCPUs (Intel Xeon).", "PBEsol DFPT electron–phonon coupling with its ground state and Boltzmann resistivity (8 atoms, 64 k-points, 8-point q-mesh, 1,728-point fine k- and q-mesh, spin-polarised): 19 min on 60 vCPUs (Intel Xeon).", "Together these used 19 vCPU-hours."]}}